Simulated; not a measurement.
{"formula": "MnCu6Ga", "space_group": "P-6m2", "property": "plasma frequency and Fermi velocity", "method": {"name": "r²SCAN", "program": "The DFT code and BoltzTraP2 26.3.1", "known_error": "In our tests on 28 metals, its plasma frequencies missed the measured ones by 13% in the median and were mostly too high, most of all in the magnets Fe and FeSn, at 1.7 and 2.6 times the measured."}, "notes": ["BoltzTraP2 interpolated the bands from 3357 irreducible k-points. The sums over the Fermi surface are at 300 K, without spin–orbit coupling, averaged over magnetic domains. The plasma frequency is Drude's, unscreened. All electrons are taken to have one mean free path λ, which isn't calculated. Correlations that make electrons heavier are left out.", "These are the figures of the magnetic order that is given, and can change much with that order.", "The remaining notes are on the crystal's structure and ground state.", "r²SCAN can give a metal moments that are too large, or that the real one lacks, and can choose the wrong order."], "caution": "The crystal's structure or ground state is in some doubt; see the notes after the results.", "structure": {"cell": {"a": 5.166, "c": 4.234}, "sites": [["Mn", "1a", 0, 0, 0], ["Cu", "3j", 0.5019, 0.4981, 0], ["Cu", "3k", 0.8311, 0.1689, 0.5], ["Ga", "1d", "1/3", "2/3", 0.5]], "relaxed_in": "r²SCAN", "starting_structure": "a calculated one from the Alexandria database"}, "values": {"plasma_frequency_eV": 4.12, "rms_fermi_velocity_1e5_m_per_s": 5.14, "resistivity_times_mean_free_path_1e-16_ohm_m2": 16.4, "lowest_plasma_frequency_eV": 3.82, "highest_plasma_frequency_eV": 4.26, "resistivity_times_mean_free_path_along_best_axis_1e-16_ohm_m2": 15.8, "resistivity_times_mean_free_path_along_worst_axis_1e-16_ohm_m2": 17.7}, "ground_state": {"method": "r²SCAN", "program": "dft", "energy_above_hull_meV_per_atom": 48, "magnetic_order": "antiferromagnetic"}, "notes_on_the_results": {"notes": ["The plasma frequency is 4.26 eV in the ab plane and 3.82 along c, with a root mean square of 4.12. On their own k-mesh, these sums have 0.30 states per eV and atom at the Fermi level.", "The resistivity times λ is 15.8 × 10⁻¹⁶ Ω m² in the ab plane and 17.7 along c, with a harmonic mean of 16.4.", "The remaining notes are on the crystal's structure and ground state.", "A non-collinear magnetic order, of which none was calculated, is likely to be lower.", "In its magnetic order, a distortion strains the crystal by up to 0.4% and shifts atoms by up to 0.01 Å, which is averaged out in the structure that is given."]}, "run_times": {"this_property": ["r²SCAN single point with band energies, 29 runs (16 atoms, 500 k-points, spin-polarised): from 48 s (bands at 71 k-points) to 2.1 min (bands at 280 k-points) on 16 vCPUs (AMD EPYC), summing to 46 min.", "BoltzTraP2, band interpolation and Boltzmann transport, 4 runs (16 atoms, 14 bands): from 6 s (71 irreducible k-points) to 16 s (1,352 irreducible k-points) on 4 vCPUs (AMD EPYC), summing to 40 s.", "BoltzTraP2, band interpolation and Boltzmann transport (16 atoms, 14 bands, 3,357 irreducible k-points): 1.9 min on 32 vCPUs (AMD EPYC).", "Together these used 13 vCPU-hours."]}}